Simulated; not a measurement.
{"title": "Al dissolved in Nb", "series": ["Al in elemental metals, on the host's site", "Guests in Nb, on the host's site"], "method": "Plane-wave PAW DFT in our DFT code, in a neutral periodic cell of the ideal crystal, of fixed size, at 0 K, with no zero-point energy or spin–orbit coupling. The learned potential PET-OMat-S 1.0 proposed starting structures, and gives none of the values. r²SCAN relaxed them with quicker settings: a 2×2×2 k-mesh, a smearing of 0.2 eV, coarser grids, larger cores for a host's late metals, and plane waves that fade out around 390 eV. r²SCAN's energies are single points at those structures, on a 5×5×5 mesh (interpolated from a coarser one) with that cutoff at 390 eV and a search for lower electronic and magnetic states, and are extrapolated from a smearing of 0.1 eV to none. PBEsol, RPBE and optB86b-vdW gave single points on the coarse mesh, with spin only where r²SCAN has moments and with those structures stretched to each one's own lattice, and take r²SCAN's correction for the mesh.", "definitions": "A solution energy is that of putting one guest atom in the crystal, and is positive where that costs energy. The guest comes from face-centred cubic Al. A removed host atom joins the host. A relaxation volume is by how much the defect would swell a free crystal, from the cell's pressure. The strain energy is roughly what that swelling would take off the solution energy, and hasn't been taken off. A route's highest saddle includes the making of any vacancy, and so is its activation energy in equilibrium, along its easiest direction. Routes and sites that aren't listed aren't compared, and may be lower.", "known_errors": "These solution energies haven't been checked against measurements. In metals, solutes' activation energies by vacancies were on average 6% off the measured ones, and their differences 74%. That misses our mark for the differences. In tests, a final mesh 1.6 times as dense moved 9 solution energies by 0.03 eV on average (0.9% of their size, and 0.06 eV at most). Cells of twice the size moved 15 solution energies by 0.05 eV on average (1.4% of their size, and 0.19 eV at most). VASP in our DFT code's place moved 9 solution energies by 0.01 eV on average (0.3% of their size, and 0.03 eV at most).", "host": {"name": "Nb", "structure": "body-centred cubic", "space_group": "Im-3m (229)", "r²SCAN lattice constants, Å": [3.304, 3.304, 3.304], "r²SCAN bulk modulus, GPa": 175, "supercell": "108 sites, at least 14.02 Å from their images"}, "sites": {"on the Nb site": {"solution energy, eV": {"r²SCAN": -0.83, "PBEsol": -0.67, "RPBE": -0.69, "optB86b-vdW": -0.66}, "agreement": "r²SCAN, PBEsol, RPBE and optB86b-vdW put it from -0.83 to -0.66 eV, a spread of 20% of r²SCAN's value.", "in r²SCAN": {"guest's nearest atoms' distances, Å": {"Nb": [2.88, 2.88, 2.88, 2.88, 2.88, 2.89, 2.89, 2.89, 3.26, 3.26, 3.26, 3.26, 3.26, 3.26]}, "guest's Bader charge, e": -0.29, "guest's Bader volume, Å³": 16.7, "guest's moment, μB": 0.0, "relaxation volume, Å³": -2.4, "those distances in the perfect crystal, Å": {"Nb": [2.86, 2.86, 2.86, 2.86, 2.86, 2.86, 2.86, 2.86, 3.3, 3.3, 3.3, 3.3, 3.3, 3.3]}, "guest's distance from the site, Å": 0.0, "largest move of a host atom, Å": 0.04, "strain energy of the fixed cell, eV": 0.0, "atoms around the guest (x y z from it, Å)": "Nb 1.66 1.67 1.66; Nb -1.67 -1.66 1.66; Nb 1.67 1.66 -1.67; Nb 1.66 -1.67 -1.67; Nb -1.66 1.67 1.67; Nb -1.67 -1.66 -1.67; Nb -1.67 1.67 -1.67; Nb 1.67 -1.67 1.67; Nb -3.26 0.01 0.00; Nb 3.26 0.00 0.00; Nb 0.00 -3.26 0.00; Nb 0.00 3.26 0.00; Nb 0.00 0.00 3.26; Nb 0.00 0.00 -3.26"}}}, "compared": {"each route's highest saddle over the guest on its lowest site, eV": {"by vacancies": {"r²SCAN": 3.42, "PBEsol": 3.34, "RPBE": 3.09, "optB86b-vdW": 3.25}}}, "run_times": ["r²SCAN relaxation of the perfect supercell, in our DFT code (108 atoms): 98 s on 16 vCPUs (AMD EPYC).", "r²SCAN single points at the full cutoff, on the fine mesh with a search for lower electronic states, and on the coarse mesh, in our DFT code, 2 runs (108 atoms): 810 to 1,028 s each on 16 vCPUs (AMD EPYC).", "single points in PBEsol, RPBE, optB86b-vdW, in our DFT code, 2 runs (108 atoms): 197 to 292 s each on 8 vCPUs (AMD EPYC).", "relaxations of a reference crystal or molecule in each functional, in our DFT code, 4 runs (1 to 4 atoms): 5 to 11 s each on 8 vCPUs (AMD EPYC).", "a search for single sites' forms with the learned potential PET-OMat-S 1.0, which only proposes structures (108 atoms): 70 s on 4 vCPUs (AMD EPYC).", "r²SCAN relaxations of one site, in our DFT code (108 atoms): 148 s on 8 vCPUs (AMD EPYC)."]}